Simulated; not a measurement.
{"formula": "MgTaPd6", "space_group": "P4/mmm", "property": "relaxed structure and formation energy", "method": {"name": "r²SCAN", "program": "dft", "known_error": "On alloys and other crystals with few anions or none in our tests, it missed measured formation enthalpies by 0.05 eV per atom and volumes by 1.5% on average. Its competing phases and elements may have used any of our builds. Put on one zero, their energies agreed within 0.13 meV per atom in nine of ten, but about one magnetic run in fifty ended in another state."}, "notes": ["A learned potential took the relaxation's first steps, and DFT finished it. No distortion of lower symmetry was looked for, except any that an order of spins or orbitals brings, so the crystal may be unstable against one.", "The values with spin–orbit coupling rest on a further run, with no atom moved. All the others leave it out.", "The hull is built from a list of measured and predicted phases of these elements, in the same method. Most of those were relaxed by a learned potential and then loosely by DFT, which in a few left the potential's cell as it was.", "In our tests the cohesive energies of 22 transition metals missed by 0.4 eV per atom on average, and a compound carries its elements' errors in proportion.", "The states at the Fermi level are averaged over about 0.1 eV.", "A label such as Pd1 counts that element's sites, in the structure's order.", "The formation energy is relative to hcp Mg, bcc Ta and fcc Pd (ferromagnetic in r²SCAN, unlike the real metal; the moments lower that metal by about 10 meV per Pd atom)."], "caution": "Some of these results are doubtful; see the notes after them.", "values": {"formation_energy_eV_per_atom": -0.558, "energy_above_hull_meV_per_atom": 0, "cohesive_energy_eV_per_atom": 4.84, "band_gap_eV": 0.0, "states_at_fermi_level_per_eV_per_atom": 0.3, "unenhanced_sommerfeld_coefficient_mJ_per_K2_per_mol_of_atoms": 0.71, "density_g_per_cm3": 11.56, "volume_Å3_per_atom": 15.15, "magnetic_order": "none", "formation_energy_with_spin_orbit_eV_per_atom": -0.555, "band_gap_with_spin_orbit_eV": 0.0, "states_at_fermi_level_with_spin_orbit_per_eV_per_atom": 0.3, "dimensions_of_bonding": 3, "is_polar": false, "nearest_neighbours_Å": {"Pd–Pd": 2.73, "Ta–Pd": 2.74, "Mg–Pd": 2.79}, "neighbours": {"Mg": "12 Pd (4 at 2.79 and 8 at 2.80 Å) [cuboctahedron]", "Ta": "12 Pd (8 at 2.74 and 4 at 2.79 Å) [cuboctahedron]", "Pd1": "8 Pd at 2.77 Å, 2 Mg at 2.79 Å and 2 Ta at 2.79 Å [cuboctahedron]", "Pd2": "8 Pd (2 at 2.73, 4 at 2.77 and 2 at 2.85 Å), 2 Ta at 2.74 Å and 2 Mg at 2.80 Å [cuboctahedron]"}, "shortest_distances_of_other_pairs_Å": {"Mg–Mg": 3.89, "Ta–Ta": 3.89, "Mg–Ta": 3.95}, "lowest_mixture_of_other_formulas": [{"formula": "MgTa2Pd9", "space_group": "P4/mmm", "share_of_atoms": 0.667, "formation_energy_eV_per_atom": -0.517, "structure_is_from": "Alexandria"}, {"formula": "MgPd2", "space_group": "Pnma", "share_of_atoms": 0.208, "formation_energy_eV_per_atom": -0.587, "structure_is_from": "the Materials Project"}, {"formula": "TaPd8", "space_group": "I4/mmm", "share_of_atoms": 0.125, "formation_energy_eV_per_atom": -0.328, "structure_is_from": "OQMD"}], "energy_above_that_mixture_meV_per_atom": -50}, "structure": {"cell": {"a": 5.584, "c": 3.886}, "sites": [["Mg", "1a", 0, 0, 0], ["Ta", "1c", 0.5, 0.5, 0], ["Pd", "2f", 0, 0.5, 0], ["Pd", "4k", 0.2554, 0.2554, 0.5]], "relaxed_in": "r²SCAN", "before_relaxation": {"source": "a guess, made by putting other elements into another crystal's structure, and relaxing or resizing it with learned potentials", "space_group": "P4/mmm", "cell": {"a": 5.581, "c": 3.902}, "sites": [["Mg", "1a", 0, 0, 0], ["Ta", "1c", 0.5, 0.5, 0], ["Pd", "2f", 0, 0.5, 0], ["Pd", "4k", 0.2557, 0.2557, 0.5]]}}, "notes_on_the_results": {"notes": ["Learned potentials relaxed some other structures of this formula and put them higher, and DFT didn't calculate them, so one may still be lower.", "The relaxed crystal is itself among the listed phases, one built by analogy with a form of MgPd₆Al.", "No lower state came from starting with parallel spins."]}, "run_times": {"relaxation_and_ground_state": ["The learned potential PET-MAD, first guess at the structure, which DFT may not use (8 atoms): 8 s on 4 vCPUs (AMD EPYC).", "r²SCAN single point, 5 runs (8 atoms): from 7 s (250 k-points, light settings) to 14 s (72 k-points, spin-polarised) on 4 vCPUs, summing to 54 s.", "r²SCAN relaxation (8 atoms, 300 k-points, 4 steps): 23 s on 4 vCPUs (Intel Xeon).", "r²SCAN single point with band energies (8 atoms, 350 k-points, bands at 194 k-points): 30 s on 4 vCPUs (Intel Xeon).", "r²SCAN single point with density of states (8 atoms, 250 k-points, 2,000-point k-mesh for the density of states): 18 s on 4 vCPUs (AMD EPYC).", "r²SCAN+SOC single point with density of states (8 atoms, 250 k-points, 2,000-point k-mesh for the density of states): 21 s on 16 vCPUs (AMD EPYC).", "Together these used 14 vCPU-minutes."]}}